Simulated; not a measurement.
{"formula": "Ba4IrI2Br", "space_group": "P2/m", "property": "Bader charges", "method": {"name": "r²SCAN+rVV10, with Bader's analysis of the density", "program": "our DFT code", "known_error": "In our tests on over 100 crystals, our DFT code's and VASP's mean charges of an element differed by 0.01 e in the median, and by about 0.3 e at most, in perchlorates, where our DFT code's match a calculation with all the electrons."}, "notes": ["Sites are numbered by element in the order of the structure's list, and are given only where an element's atoms differ by 0.05 e or more.", "A Bader charge is not an oxidation state: in a salt it's usually smaller, and in an alloy it also counts how the atoms share the space.", "Our own script averages the atoms' charges, and gives any maximum of the density on a bond between two like atoms of a non-metal or metalloid to those atoms.", "Electrons between the atoms, as in an electride, count as an atom's unless the density has a maximum there.", "The values leave out spin–orbit coupling."], "structure": {"cell": {"a": 8.31, "b": 4.542, "c": 8.669, "beta": 105.24}, "sites": [["Ba", "2m", 0.2224, 0, 0.7919], ["Ba", "2n", 0.2143, 0.5, 0.2032], ["Ir", "1a", 0, 0, 0], ["I", "1f", 0, 0.5, 0.5], ["I", "1g", 0.5, 0, 0.5], ["Br", "1e", 0.5, 0.5, 0]], "relaxed_in": "r²SCAN+rVV10", "starting_structure": "a calculated one from the Alexandria database"}, "values": {"mean_charges_e": {"Ba": 1.19, "Ir": -2.13, "I": -0.87, "Br": -0.88}, "charges_of_unlike_sites_e": {"Ba1": 1.16, "Ba2": 1.22}, "mean_basin_volumes_Å3": {"Ba": 31.1, "Ir": 43.7, "I": 53.7, "Br": 40.4}}, "ground_state": {"method": "r²SCAN+rVV10", "program": "our DFT code", "energy_above_hull_meV_per_atom": 18, "magnetic_order": "none"}, "run_times": {"this_property": ["Our DFT code, r²SCAN+rVV10 single point with Bader charges (8 atoms, 294 k-points): 25 s on 16 vCPUs (Intel Xeon)."]}}